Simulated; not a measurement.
{"formula": "Y3Ni2Si2", "space_group": "Immm", "property": "orbital make-up of the electronic states", "method": {"name": "r²SCAN, with Löwdin's projections of the states", "program": "our DFT code", "known_error": "In our tests on 61 crystals, our DFT code and VASP agreed within 0.05 eV on a centre and 1 point on a share nine times in ten, but another choice of orbitals often changes a share by 10 to 60% of itself, and typically moves a centre by 0.1 eV, or by 0.3 for an early metal's d and 0.7 for a metal's p."}, "notes": ["Our DFT code projects the states on free atoms' orbitals, made orthogonal by Löwdin's method, and our own script averages over energy, so counts and shares are approximate.", "A shell's centre is the mean energy of the middle 80% of its filled states, over all its element's atoms, and its marks are the means around their 10% and 90% points. Its count includes its share of the bonds, so a formally empty shell has one too.", "Energies are from the Fermi level, and states are counted down to −12 eV, or −17 for Y 4d and Si 3p. A shell may have gaps between its marks, so its centre is a mean and needn't be a level. Weight in a distant band can pull a mark far out, and the centre too.", "Densities of states are of both spins, and are converged to about 5%, except beside narrow peaks and in dips. Those at the Fermi level are averaged over about 0.1 eV, so beside a steep edge they take in its tail.", "The rest of the states lies in shells that aren't named, such as most elements' outer s, or in no orbital, as between the atoms. Most metals' empty p shells aren't projected on, so their neighbours' counts and shares take in part of that weight.", "The d shell of Y is wide enough to take in part of the neighbours' states, so its weight in the filled states and at the Fermi level can be too high."], "structure": {"cell": {"a": 4.054, "b": 4.139, "c": 16.788}, "sites": [["Y", "2a", 0, 0, 0], ["Y", "4j", 0.5, 0, 0.1802], ["Ni", "4i", 0, 0, 0.431], ["Si", "4j", 0.5, 0, 0.3635]], "relaxed_in": "r²SCAN", "starting_structure": "a calculated one from the Materials Project"}, "values": {"filled_shells": {"Y 4d": {"electrons_per_atom": 2.0, "centre_eV": -2.12, "lower_mark_eV": -6.0, "upper_mark_eV": -0.3}, "Ni 3d": {"electrons_per_atom": 8.9, "centre_eV": -2.01, "lower_mark_eV": -3.0, "upper_mark_eV": -0.8}, "Si 3p": {"electrons_per_atom": 3.3, "centre_eV": -2.47, "lower_mark_eV": -4.2, "upper_mark_eV": -0.5}}, "states_at_the_fermi_level_per_eV_per_atom": 0.59, "mean_states_per_eV_per_atom_in_ranges_from_the_fermi_level": {"−1.5 to 0 eV": 0.9, "−0.3 to 0 eV": 0.77, "0 to 0.3 eV": 0.6, "0 to 1.5 eV": 0.67}, "shares_at_the_fermi_level_percent": {"Y 4d": 42, "Ni 3d": 25, "Si 3p": 17, "the rest": 17}, "states_at_the_fermi_level_per_eV_per_atom_of_its_element": {"Y 4d": 0.57, "Ni 3d": 0.51, "Si 3p": 0.35}}, "ground_state": {"method": "r²SCAN", "program": "our DFT code", "energy_above_hull_meV_per_atom": 32, "magnetic_order": "none"}, "notes_on_the_results": {"notes": ["Within 1.5 eV of the Fermi level the density of states, per eV and atom and averaged over about 0.1 eV, is highest (1.30) at the lower end of that range. Within 1.5 eV of the Fermi level it is lowest (0.55) at the upper end of that range."]}, "run_times": {"this_property": ["Our DFT code, r²SCAN single point with density of states (7 atoms, 9×9×9 k-mesh, 17×17×17 k-mesh for the density of states): 52 s on 16 vCPUs (Intel Xeon)."]}}